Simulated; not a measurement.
{"property": "capture of carriers at a defect's level", "host": "β-Ga₂O₃", "formula": "Ga2O3", "space_group": "C2/m", "defect": "Mg on a site of Ga next to S on a site of O", "symbol": "Mg_Ga–S_O", "level": "(+2/+1)", "lies_on": "site 1 of O's 3 kinds (3 Ga at a mean 1.91 Å in the crystal) and site 2 of Ga's 2 kinds (6 O at a mean 2.00 Å in the crystal)", "series": ["Capture at the levels of Mg_Ga–S_O in β-Ga₂O₃", "Capture at the (+2/+1) level of Mg_Ga in β-Ga₂O₃, alone and with a neighbouring defect", "Capture at the (+2/+1) level of S_O in β-Ga₂O₃, alone and with a neighbouring defect"], "method": "Every value is calculated by DFT, and not measured, in our plane-wave PAW DFT code. Each is under its method's name: the screened hybrid HSE06; DD-r²SCAN, which is r²SCAN with a share of 1/ε∞ = 0.265 of unscreened exact exchange; the middle-range hybrid HISS; or plain r²SCAN, whose gap is too narrow. The cell has 170 sites, on r²SCAN's lattice, with one mean-value k-point and smooth cutoffs centred on 510 eV (HSE06 and HISS) and 540 eV (DD-r²SCAN and r²SCAN). Each charge's start came from a search of many sites, shapes and spins in r²SCAN and HSE06, on an earlier build. HSE06 relaxed those starts. To find two states that a downhill path joins, one charge's structure is then given the other charge and relaxed. Each method relaxed both states at those spins, and followed each along the line through the minima, with closed shells kept unpolarised. Lower electronic states were searched for at both minima's structures, and not at the other points. The points take a looser SCF tolerance than the default, which moved a test's energy by under 0.2 meV. Where the carrier leaves its orbital on the defect, the difference of the two curves is extended as a straight line. Levels have Kumagai and Oba's correction (Phys. Rev. B 89, 195205), and count from that method's own band edges. The ions beyond the cell are added, as a second vibration that a point charge displaces, to the relaxation energies, Huang–Rhys factors, light, barriers and cross-sections. Cross-sections follow Alkauskas, Yan and Van de Walle (Phys. Rev. B 90, 075202), on each method's anharmonic curves. All take HSE06's electron–phonon coupling with the bands within 26 meV of the edge, uncorrected for the cell's charge, and a point charge's Sommerfeld factor at HSE06's harmonic mean mass. That analysis is by our own code. There is no spin–orbit coupling, dispersion term, vibrational entropy or narrowing of the gap by vibrations.", "lab_check": {"result": "This kind missed most of the marks that were set before it was compared with measurements. Only its levels passed. The figures are HSE06's, mostly for Si, Ge and GaN, and no gate oxide or silicon nitride was checked.", "levels": "Passed in HSE06 and DD-r²SCAN, and missed in the other two. 55 of 57 were found, and missed by 0.13 eV on average (10% of the gap), and by up to 0.67. DD-r²SCAN's missed by 0.13, HISS's by 0.18 and r²SCAN's by 0.28. Differences within a host missed by 0.14 eV, which is 90% of their mean size, though those over 0.2 eV had the right sign in 93% of pairs. The only three in oxides (Ga₂O₃ and ZnO) were all about 0.4 eV too shallow (34 to 71% of their depth). HSE06's gaps of GaN and AlN are 8% too narrow, and the other hybrids' 5 to 16% too wide. Oxides' gaps may be further off.", "relaxation_energies": "Missed. 20 were too large by 0.17 eV on average (53% of the measured mean), as an offset and not a factor, and the other hybrids' were larger still. In GaN about 0.07 eV of that comes from how the measured ones are defined. Changes within a host were good to 28%, and those over 0.1 eV had the right sign in 96% of pairs. Ten phonon energies were 37% too low, largely as they leave out the ions beyond the cell.", "light": "Missed. All 16 energies were too low, by 0.45 eV on average (17%; DD-r²SCAN's missed by 12% and HISS's by 11%) and by up to 1.3 in ZnO, though changes over 0.2 eV within a host all had the right sign. Ten widths in GaN were within 11% on average, but their order was unreliable.", "cross_sections": "Missed badly. 30 of 44 got a value. The 16 that release under three times their relaxation energy were off by a median factor of 10, and by up to 10⁵. The other 14 were off by a median factor of about 6,000, and by up to 10¹⁰ or more, nearly all too low, as were all 7 at attractive centres.", "barriers": "Missed. The cross-sections' own had a value for only 11, which missed by 0.02 eV on average, or as much as their size. Of the 16 classical barriers on the curves, 8 were under 0.1 eV, and the rest were 0.12 to 2.3 eV. So a high barrier or a small cross-section here doesn't show that the real capture is slow."}, "known_error": "A random sample, of 69 levels of 25 defects, was repeated in HSE06 in a cell about twice as large, at one k-point. In gaps over 2 eV the levels moved by 0.3% of the gap on average, the relaxation energies by 1.5% of their mean and the barriers by 5% of theirs. In narrower gaps those were 1.3%, 7% and 27%, the last mostly in a few cases. Cross-sections typically moved under twofold, but at worst by over 10⁵ (in Ge). By the later, fuller set of those repeats, about one in nine distances between the minima, and one in seven Huang–Rhys factors, moved by 10% or more. Searching 26 crossings in all coordinates changed their barriers by about 20% of their mean, and lowered 5 by over 0.1 eV. In a small cell, VASP's HSE06 repeated 172 sums of the two relaxation energies to 0.3% of their mean in the wider gaps, and to 0.5% in the narrower. In one more it ended in another electronic state, and was 55% higher. A barrier that rests on an extended curve is rough. Searching 61 defects again, with three times the random moves, found a lower state at 7 of their 183 stable charges (4%).", "definitions": "Q is the mass-weighted distance along the straight line from the higher charge's minimum (x = 0) to the lower's (x = 1). A charge's relaxation energy is its energy at the other's structure above its own minimum. Its phonon energy is from the cell's curvature along Q about that minimum, and its Huang–Rhys factor counts the phonons in its relaxation. A barrier on the curves is the least classical energy at which the two states meet, with the carrier at its band's edge. Tunnelling or a crossing off the line can make a real activation energy far lower, and a repulsive centre's field adds to it. Marcus's is (released − λ)²/4λ, for the mean relaxation energy λ, where the two are within twofold. A capture is inverted if it releases more than the final charge's relaxation energy. Light's energies are vertical ones, between the level and that band's edge. They're given where they lie in the gap and both charges keep the carrier on the defect, and don't show that it glows. A width is at half height, for a Gaussian. It takes one vibration along the line for all those in the cell, and so is narrower than they would give wherever soft and stiff ones both take part. A cross-section is for direct capture by many phonons alone, into one final structure, and is the coefficient over √(3kT/m), with the density-of-states mass. It leaves out capture through excited or hydrogen-like states, other vibrations, Auger capture and light, so a real one can be far larger. The carrier is taken to be in its band, though many oxides trap holes by themselves. A host's atom between the sites, with an empty site beside it, has sometimes just swung aside by about 1 Å, with its bonds whole. A small v is a vacancy.", "notes_with_values_in_HSE06_unless_they_name_another_method": ["In this host HSE06 traps a hole with no defect, about 0.24 eV from its band's edge. So a defect binds one only by as much as its level is deeper than that.", "Some of these results are doubtful; see the notes after them."], "band_gap_eV": {"HSE06": 4.21, "DD-r²SCAN": 5.54, "HISS": 5.39, "r²SCAN": 3.02}, "level_above_valence_band_eV": {"HSE06": 0.84, "DD-r²SCAN": 1.51, "HISS": 1.38, "r²SCAN": 0.11}, "distance_between_the_minima_u½Å": {"HSE06": 2.78, "DD-r²SCAN": 2.87, "HISS": 2.89, "r²SCAN": 2.49}, "longest_move_of_an_atom_Å": {"HSE06": 0.17, "DD-r²SCAN": 0.18, "HISS": 0.18, "r²SCAN": 0.15}, "part_of_each_relaxation_energy_from_ions_beyond_the_cell_eV": 0.3, "states": [{"charge": 2, "net_spin_μB": 1, "structure_in_HSE06": "One Mg lies on a 6-fold site of Ga, with 5 O at 1.96 to 2.11 Å and 1 S at 2.86 Å. One S lies 0.82 Å from a 3-fold site of O, with 1 O at 1.57 Å, 2 Ga at 2.35 to 2.55 Å and 1 Mg at 2.86 Å. Those two atoms are 2.86 Å apart. Of the host's other atoms, these have drawn apart: Ga–O from 1.94 to 2.89 Å.", "relaxation_is_a_rough_one_from_an_extended_curve_in": "r²SCAN", "relaxation_energy_eV": {"HSE06": 1.04, "DD-r²SCAN": 1.15, "HISS": 1.2, "r²SCAN": 0.86}, "phonon_energy_meV": {"HSE06": 29, "DD-r²SCAN": 30, "HISS": 30, "r²SCAN": 28}, "Huang_Rhys_factor": {"HSE06": 29.0, "DD-r²SCAN": 32.0, "HISS": 33.0, "r²SCAN": 24.0}}, {"charge": 1, "net_spin_μB": 0, "structure_in_HSE06": "One Mg lies on a 6-fold site of Ga, with 5 O at 1.98 to 2.12 Å and 1 S at 2.69 Å. One S lies 0.71 Å from a 3-fold site of O, with 1 O at 1.67 Å, 2 Ga at 2.25 to 2.38 Å and 1 Mg at 2.69 Å. Those two atoms are 2.69 Å apart. Of the host's other atoms, these have drawn apart: Ga–O from 1.94 to 2.87 Å.", "relaxation_energy_eV": {"HSE06": 1.2, "DD-r²SCAN": 1.27, "HISS": 1.31, "r²SCAN": 1.04}, "phonon_energy_meV": {"HSE06": 32, "DD-r²SCAN": 32, "HISS": 32, "r²SCAN": 32}, "Huang_Rhys_factor": {"HSE06": 32.0, "DD-r²SCAN": 34.0, "HISS": 35.0, "r²SCAN": 27.0}}], "electron_capture": {"reaction": "Mg_Ga–S_O(+2) + e⁻ → Mg_Ga–S_O(+1)", "centre": "attractive", "energy_released_eV": {"HSE06": 3.36, "DD-r²SCAN": 4.04, "HISS": 4.01, "r²SCAN": 2.91}, "Marcus's_barrier_eV": {"HSE06": 1.13, "DD-r²SCAN": 1.65, "HISS": 1.51, "r²SCAN": 1.01}, "emitted_light_eV": {"HSE06": 2.17, "DD-r²SCAN": 2.77, "HISS": 2.71, "r²SCAN": 1.87}, "its_width_at_0_K_eV": {"HSE06": 0.54, "DD-r²SCAN": 0.55, "HISS": 0.56, "r²SCAN": 0.53}, "absorbed_light_that_frees_the_carrier_eV": {"DD-r²SCAN": 5.19, "HISS": 5.22}, "doubts_on_the_cross_section": "An attractive centre often captures much faster through its hydrogen-like states.", "direct_multiphonon_cross_section_at_300_K_cm²": {"HSE06": "under 1e-24", "DD-r²SCAN": "under 1e-24", "HISS": "under 1e-24", "r²SCAN": 5.1e-23}, "in_HSE06": {"coupling_eV_per_u½Å": 0.0027, "coupling_taken_at": "Mg_Ga–S_O(+1)", "Sommerfeld_factor_at_300_K": 15.0}}, "hole_capture": {"reaction": "Mg_Ga–S_O(+1) + h⁺ → Mg_Ga–S_O(+2)", "centre": "repulsive", "energy_released_eV": {"HSE06": 0.84, "DD-r²SCAN": 1.51, "HISS": 1.38, "r²SCAN": 0.11}, "barrier_rests_on_an_extended_curve_in": "DD-r²SCAN and r²SCAN", "barrier_on_the_curves_eV": {"HSE06": 0.01, "DD-r²SCAN": 0.03, "HISS": 0.01}, "Marcus's_barrier_eV": {"HSE06": 0.02, "DD-r²SCAN": 0.02, "HISS": 0.0, "r²SCAN": 0.18}, "emitted_light_eV": {"DD-r²SCAN": 0.36, "HISS": 0.17}, "absorbed_light_that_frees_the_carrier_eV": {"HSE06": 2.04, "DD-r²SCAN": 2.78, "HISS": 2.68, "r²SCAN": 1.15}, "doubts_on_the_cross_section": "A point charge overstates the repulsion of so heavy or weakly screened a carrier.", "direct_multiphonon_cross_section_at_300_K_cm²": {"HSE06": 1e-19, "DD-r²SCAN": 7.2e-20, "HISS": 1.4e-19, "r²SCAN": 1.5e-22}, "its_range_among_the_hybrids_in_decades": 0.3, "in_HSE06": {"coupling_eV_per_u½Å": 0.017, "coupling_taken_at": "Mg_Ga–S_O(+2)", "Sommerfeld_factor_at_300_K": 1.4e-05, "coefficient_at_300_K_cm³_per_s": 6.1e-13, "cross_section_cm²": {"150 K": 3.8e-21, "450 K": 4.4e-19}, "its_activation_energy_near_300_K_eV": 0.1}}, "agreement_between_methods": {"the_level_lies": {"in the gap's lower half": "HSE06, DD-r²SCAN, HISS and r²SCAN"}, "the_lower_barrier_on_the_curves_is": {"the hole's": "HSE06, DD-r²SCAN, HISS and r²SCAN"}, "the_electron's_capture_is": {"inverted": "HSE06, DD-r²SCAN, HISS and r²SCAN"}, "the_hole's_capture_is": {"not inverted": "HSE06 and r²SCAN", "inverted": "DD-r²SCAN and HISS"}, "range_of_λ_among_the_hybrids_as_percent_of_its_mean": 12}, "atoms_in_HSE06": {"orbital_that_takes_the_carrier": "By Löwdin's projections at x = 0.5 and one k-point, which can make like atoms differ, it has 53% on S1 (mostly p), 15% on O1 (mostly p), 8% on O7 (mostly p) and 5% on O8 (mostly p), and 2% on the half of the atoms that is furthest from the defect.", "bonds_and_near_distances_that_change_most_Å_from_+2_to_+1": ["Ga2–S1 2.554 → 2.383", "Mg1–S1 2.857 → 2.695", "Ga4–O1 2.346 → 2.201", "Ga1–S1 2.347 → 2.246", "O1–S1 1.574 → 1.672", "Ga3–O1 2.016 → 1.953"], "columns": "atom | place at x = 0, in Å from the defect's middle | move to x = 1, in Å | moments at x = 0 and 1, in μB | Bader charges likewise", "nearest_atoms": ["Mg1 | -0.52 0.98 0.89 | 0.05 0.00 -0.03 | 0.01 0.00 | 1.75 1.75", "S1 | 0.52 -0.98 -0.89 | -0.04 0.05 0.11 | 0.54 0.00 | 0.51 -0.04", "O1 | 1.83 -1.77 -1.27 | 0.01 0.03 -0.04 | 0.17 0.00 | -1.26 -1.24", "O3 | -0.62 2.48 2.17 | 0.01 0.00 -0.01 | 0.00 0.00 | -1.40 -1.40", "O4 | -0.07 2.39 -0.48 | 0.01 0.03 -0.01 | 0.01 0.00 | -1.40 -1.40", "Ga1 | -0.76 -0.68 -2.83 | 0.03 -0.03 0.17 | 0.01 0.00 | 1.90 1.87", "Ga2 | -0.57 -2.35 0.97 | 0.05 0.01 -0.12 | 0.02 0.00 | 1.99 1.97", "O7 | 2.30 0.84 -1.72 | 0.08 0.07 0.00 | 0.08 0.00 | -1.30 -1.33", "O8 | -0.15 -3.70 -0.40 | 0.00 -0.09 -0.02 | 0.05 0.00 | -1.31 -1.34", "Ga3 | 2.86 -2.17 0.42 | -0.03 0.02 -0.09 | 0.00 0.00 | 1.97 1.97", "Ga4 | 2.72 -0.53 -3.05 | -0.05 -0.01 0.09 | 0.01 0.00 | 2.04 2.05"]}, "curves_in_HSE06": {"columns": "x | Q in u½Å | the cell's energy in eV above its own minimum, of Mg_Ga–S_O(+2) | of Mg_Ga–S_O(+1). Brackets mark a point that the curve leaves out, as one charge's electrons are changing their state there or before it, and a dash one that wasn't obtained.", "points": ["-1.81 | -5.01 | 2.596 | (6.304)", "-1.32 | -3.68 | 1.399 | 4.577", "-0.87 | -2.42 | 0.602 | 3.038", "-0.43 | -1.18 | 0.143 | 1.798", "0.00 | 0.00 | 0.000 | 0.899", "0.25 | 0.69 | 0.049 | 0.510", "0.75 | 2.08 | 0.427 | 0.058", "1.00 | 2.78 | 0.741 | 0.000", "1.80 | 4.99 | – | 0.605", "2.21 | 6.12 | – | 1.405", "2.63 | 7.30 | – | 2.604"]}, "host_crystal": {"primitive_cell_Å": ["0.0000 3.0398 0.0000", "-1.3888 0.0000 5.6410", "6.1283 -1.5199 0.0022"], "supercell_matrix": [[-2, -2, -1], [-4, 1, 0], [1, -1, -2]], "nearest_image_Å": 12.6, "means_over_directions_in_r²SCAN": {"optical_permittivity": 3.78, "static_permittivity": 11.0, "mean_longitudinal_optical_phonon_meV": 80}, "masses_of_one_band_and_valley_in_HSE06": {"electron": {"density_of_states": 0.27, "harmonic_mean": 0.27}, "hole": {"density_of_states": 3.7, "harmonic_mean": 3.6}}}, "notes_on_the_results": {"notes_with_values_in_HSE06_unless_they_name_another_method": ["Mg_Ga–S_O(+2) is never the lowest charge (a negative U), by at least 0.87 eV: +3 and +1 are equal at 1.73 eV from the valence band's edge.", "When the lowest Mg_Ga–S_O(+2) was given an electron, it relaxed to a state 0.19 eV above the lowest Mg_Ga–S_O(+1)."]}, "run_times": ["HSE06 relaxation and search for lower electronic states in our DFT code, 4 runs (170 atoms): 23 to 33 s each on one H100.", "HSE06 in our DFT code: both charges' relaxations, the points of both curves, and the searches for lower electronic states (170 atoms): 189 s on one H100.", "HSE06 relaxation of the perfect supercell, and band edges in the primitive cell, in our DFT code (170 atoms): 19 s on one H200.", "HSE06 electron–phonon couplings with the band edges in our DFT code (170 atoms): 179 s on one H100.", "DD-r²SCAN in our DFT code: both charges' relaxations, the points of both curves, and the searches for lower electronic states (170 atoms): 258 s on one H100.", "DD-r²SCAN relaxation of the perfect supercell, and band edges in the primitive cell, in our DFT code (170 atoms): 17 s on one H200.", "HISS in our DFT code: both charges' relaxations, the points of both curves, and the searches for lower electronic states (170 atoms): 301 s on one H100.", "HISS relaxation of the perfect supercell, and band edges in the primitive cell, in our DFT code (170 atoms): 51 s on one H200.", "r²SCAN in our DFT code: both charges' relaxations, the points of both curves, and the searches for lower electronic states (170 atoms): 929 s on 32 vCPUs (Intel Xeon 6975P-C).", "r²SCAN relaxation of the perfect supercell, and band edges in the primitive cell, in our DFT code (170 atoms): 20 s on 32 vCPUs (AMD EPYC)."]}